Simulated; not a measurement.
{"material": "amorphous SiO₂/largely crystalline HfO₂ with an oxide layer of 75% Mg and 25% W", "family": "dipole layers between amorphous silica and largely crystalline hafnia", "design": {"dopant": "Mg", "codopant": "W", "share": 25}, "added_cations_1e14_per_cm2": {"Mg": 5.44, "W": 1.81}, "method": "Learned potentials made this structure. NEP89 quenched the two films, and PET-MAD relaxed them, and then, with every mass set to 25 u, melted the middle of the stack at 5000 K, held it at 3200 K for 4.5 ps, cooled it to 1400 K in 9 ps and then to 100 K, and relaxed it. r²SCAN at 500 eV (PAW, Γ point, dipole correction) then relaxed it for up to 12 steps, towards 0.12 eV/Å. Atoms tagged 0 stayed where the potentials put them, and those tagged 2 moved as one body. The undoped stacks' and crystalline oxides' values were calculated beforehand in the DFT code, with the same PAW files. A threshold shift is the vacuum step of a blank, which is the same stack with a layer of HfO₂, less this stack's.", "check_against_measurements": "This method missed its check: for six elements, differences between mean shifts were 0.32 V off, where 0.25 was allowed and predicting no change gives 0.44. That supports a large change's direction, and not its size. The other quantities are unchecked. No measured shift was compared for W.", "limits": "There is no silicon channel, gate metal or fixed charge, and the layer was put at the interface by hand. The potentials have no explicit long-range electrostatics. PET-MAD's energies favour large dipoles more than r²SCAN's do, so it probably exaggerates differences between layers. The slab's free faces can set its gap. The melt's height is fixed by an assumed volume for each oxide, which the added thickness mostly repeats.", "note": "This is one small glass. Its step scatters from glass to glass by 0.6 to 1.2 V, depending on the layer, so only the mean of many is a prediction. A state's shares are as the DFT code divides it among the atoms, and another division would give other shares.", "zero_of_the_shifts": "The blank only adds HfO₂ to HfO₂, which should shift nothing, yet its vacuum step lies 0.26 ± 0.05 V from that of the stack with no layer, for an unknown cause. So the zero of these shifts is unsure by about that much, and those from the blank were mostly more negative than the measured ones. This layer's mean shift is negative from the blank and positive from the stack with no layer, so the calculation doesn't show which way it moves a threshold.", "threshold_shift_of_all_cells_V": {"mean": -0.252, "standard_error": 0.067, "cells": 127, "mean_from_the_stack_with_no_layer": 0.016}, "r2SCAN": {"vacuum_step_hafnia_less_silica_eV": -0.108, "slab_gap_eV": 2.428, "highest_filled_state_shares": {"O": 0.94, "Si": 0.0, "Hf": 0.03, "Mg": 0.03, "W": 0.0}, "lowest_empty_state_shares": {"O": 0.38, "Si": 0.02, "Hf": 0.02, "Mg": 0.0, "W": 0.58}, "threshold_shift_V": -1.733, "largest_force_left_eV_per_angstrom": 0.113, "dopants": {"Mg": {"effective_coordination_number": 3.85, "oxygen_bond_angstrom": 1.972, "share_of_its_oxygens_on_Si": 0.35, "share_of_its_oxygens_on_Hf": 0.35}, "W": {"effective_coordination_number": 4.3, "oxygen_bond_angstrom": 1.806, "share_of_its_oxygens_on_Si": 0.33, "share_of_its_oxygens_on_Hf": 0.22}}, "Si_O_Si_bridges": 44, "oxygens_on_one_Si": 8, "O_O_bonds": 0}, "structure_from_the_learned_potentials": {"cell_angstrom": [10.5, 10.5, 29.0], "elements": "O Si O Si O O Si Si O Si O Si O O O O Si O O O O Si Si O O O Si O O O O O Si O O O O Si O O O O Si O O Si Si Si O O O Si O O Si O O O O O O Si Si O O O O O Si Si Si Si O Hf O O Hf O O O Hf Hf O O O Hf O Hf O Hf O O Hf O O O O Hf O O O O O Hf Hf O O Hf Hf O O Hf Hf O Hf O O Hf O O O O O O O O Hf O Hf O Hf O O O O O O Hf O O O Hf Hf Hf O Mg Mg W O O O O O O O Mg O Mg O O O Mg Mg W", "tags": "00111000011111000101011110011001010101110110101111110011011000000000001111222222211212111121222212111111212122222222212111122221112212121111211111111111111111111111", "positions_angstrom": [[10.264, 2.8, 5.558], [2.263, 7.018, 7.102], [4.85, 5.142, 12.159], [6.563, 8.784, 12.366], [3.966, 8.931, 9.978], [3.798, 2.827, 8.347], [10.419, 5.594, 7.598], [8.931, 3.667, 6.066], [3.517, 6.931, 6.099], [6.001, 4.712, 11.125], [4.587, 0.976, 10.244], [4.313, 2.534, 9.884], [9.453, 5.707, 13.211], [6.288, 9.384, 10.887], [2.628, 7.058, 8.683], [5.298, 7.05, 7.923], [6.586, 6.3, 8.515], [1.088, 6.929, 14.729], [7.691, 7.498, 8.58], [9.071, 6.443, 10.639], [1.378, 5.684, 6.919], [6.499, 10.482, 14.71], [4.738, 2.39, 14.271], [5.121, 0.823, 14.722], [0.248, 0.464, 11.008], [4.754, 1.205, 6.406], [3.985, 2.627, 6.743], [9.363, 2.506, 10.142], [0.887, 2.754, 12.094], [5.816, 10.239, 8.376], [1.142, 0.468, 6.188], [3.689, 6.515, 14.092], [9.658, 3.0, 8.628], [3.289, 2.346, 13.408], [2.437, 2.69, 6.194], [2.304, 4.74, 12.8], [10.167, 6.987, 8.374], [8.432, 6.155, 12.092], [5.657, 3.368, 10.298], [5.917, 2.862, 13.331], [7.506, 3.908, 5.28], [1.44, 8.569, 10.662], [5.172, 10.0, 9.879], [3.308, 9.922, 7.498], [7.428, 4.793, 11.961], [5.055, 7.336, 6.336], [0.416, 9.668, 10.056], [9.073, 7.506, 9.424], [6.214, 5.867, 10.015], [9.08, 1.893, 12.721], [9.441, 8.993, 9.919], [3.5, 5.891, 12.588], [1.452, 8.335, 6.594], [1.031, 9.946, 8.594], [2.791, 7.84, 10.121], [3.121, 3.085, 10.827], [5.306, 8.948, 6.112], [3.094, 6.827, 11.355], [7.564, 7.507, 12.406], [5.923, 6.235, 5.47], [10.247, 4.506, 8.78], [1.723, 9.815, 7.173], [6.281, 4.722, 6.042], [6.855, 5.044, 7.531], [4.933, 3.802, 6.113], [8.547, 2.899, 7.449], [9.44, 5.187, 6.376], [0.447, 2.175, 8.043], [0.943, 2.064, 6.473], [4.836, 10.209, 7.07], [2.449, 3.13, 12.288], [10.109, 1.896, 11.479], [4.006, 7.954, 16.407], [0.522, 8.995, 18.527], [0.596, 6.311, 23.656], [0.591, 8.753, 23.718], [9.346, 2.365, 23.295], [2.342, 6.36, 21.698], [4.092, 6.31, 23.655], [2.343, 1.113, 21.714], [2.342, 7.606, 23.287], [4.232, 3.509, 17.582], [10.332, 1.759, 15.691], [9.342, 9.085, 21.905], [4.134, 2.404, 19.427], [5.845, 2.365, 23.295], [4.222, 10.394, 20.006], [5.877, 1.354, 19.549], [0.64, 7.663, 20.03], [2.239, 6.228, 19.469], [5.84, 6.364, 21.697], [8.095, 3.856, 15.302], [0.595, 4.947, 22.18], [2.343, 3.831, 21.898], [7.594, 8.753, 23.72], [0.594, 3.509, 23.714], [5.83, 10.472, 17.966], [9.343, 7.609, 23.288], [7.521, 10.36, 20.018], [6.201, 7.988, 18.556], [9.069, 8.074, 18.58], [7.643, 2.495, 19.974], [0.732, 2.347, 19.208], [9.518, 6.356, 19.563], [4.093, 10.199, 22.196], [0.593, 10.462, 20.057], [9.346, 6.361, 21.701], [0.674, 2.899, 16.994], [7.594, 10.201, 22.198], [5.845, 3.835, 21.901], [7.594, 1.067, 23.673], [2.344, 2.362, 23.296], [0.593, 10.199, 22.196], [9.347, 3.831, 21.896], [7.597, 4.947, 22.177], [0.597, 1.066, 23.672], [4.091, 8.751, 23.716], [9.473, 1.442, 19.578], [4.094, 1.065, 23.671], [0.943, 4.464, 15.83], [4.018, 5.178, 20.14], [8.804, 5.448, 17.845], [2.541, 2.2, 17.469], [5.844, 9.089, 21.908], [7.597, 3.51, 23.71], [5.844, 1.117, 21.714], [5.842, 7.607, 23.287], [0.359, 9.19, 16.379], [7.621, 9.441, 18.282], [6.175, 9.04, 15.456], [4.093, 4.947, 22.179], [2.342, 9.086, 21.905], [7.567, 5.416, 20.073], [9.344, 1.112, 21.715], [3.852, 7.591, 19.448], [7.592, 6.312, 23.651], [2.404, 9.993, 18.213], [2.409, 1.212, 19.398], [0.558, 5.095, 19.97], [5.793, 5.029, 18.098], [4.093, 3.508, 23.712], [7.55, 3.969, 18.54], [4.274, 9.145, 18.315], [5.571, 6.341, 19.594], [10.064, 9.374, 13.742], [8.116, 5.645, 15.953], [7.745, 3.364, 13.456], [10.326, 8.193, 15.04], [7.081, 10.045, 13.239], [5.232, 8.256, 13.168], [8.803, 7.458, 15.546], [2.926, 5.039, 17.803], [1.45, 7.226, 17.805], [9.169, 2.806, 17.919], [6.214, 2.563, 17.842], [9.497, 0.7, 14.253], [6.19, 6.335, 15.388], [2.027, 6.053, 16.372], [9.338, 0.075, 18.11], [7.796, 0.615, 15.404], [4.445, 3.252, 15.622], [8.369, 2.22, 16.243], [0.573, 5.065, 14.007], [5.06, 7.574, 14.983]]}, "structure_after_r2SCAN": {"cell_angstrom": [10.5, 10.5, 29.0], "elements": "O Si O Si O O Si Si O Si O Si O O O O Si O O O O Si Si O O O Si O O O O O Si O O O O Si O O O O Si O O Si Si Si O O O Si O O Si O O O O O O Si Si O O O O O Si Si Si Si O Hf O O Hf O O O Hf Hf O O O Hf O Hf O Hf O O Hf O O O O Hf O O O O O Hf Hf O O Hf Hf O O Hf Hf O Hf O O Hf O O O O O O O O Hf O Hf O Hf O O O O O O Hf O O O Hf Hf Hf O Mg Mg W O O O O O O O Mg O Mg O O O Mg Mg W", "tags": "00111000011111000101011110011001010101110110101111110011011000000000001111222222211212111121222212111111212122222222212111122221112212121111211111111111111111111111", "positions_angstrom": [[10.264, 2.8, 5.558], [2.263, 7.018, 7.102], [4.821, 5.085, 12.087], [6.492, 8.723, 12.258], [3.921, 8.936, 9.972], [3.798, 2.827, 8.347], [10.419, 5.594, 7.598], [8.931, 3.667, 6.066], [3.517, 6.931, 6.099], [5.978, 4.657, 11.07], [4.56, 0.948, 10.238], [4.294, 2.5, 9.87], [9.366, 5.74, 13.181], [6.279, 9.305, 10.77], [2.628, 7.058, 8.683], [5.298, 7.05, 7.923], [6.586, 6.3, 8.515], [1.055, 6.856, 14.401], [7.691, 7.498, 8.58], [9.053, 6.408, 10.604], [1.378, 5.684, 6.919], [6.448, 10.412, 14.572], [4.667, 2.28, 14.073], [5.066, 0.74, 14.582], [0.265, 0.47, 10.961], [4.754, 1.205, 6.406], [3.985, 2.627, 6.743], [9.308, 2.486, 10.109], [0.792, 2.764, 12.04], [5.816, 10.239, 8.376], [1.142, 0.468, 6.188], [3.64, 6.428, 13.994], [9.658, 3.0, 8.628], [3.184, 2.188, 13.273], [2.437, 2.69, 6.194], [2.276, 4.66, 12.696], [10.167, 6.987, 8.374], [8.356, 6.11, 12.028], [5.646, 3.335, 10.216], [5.807, 2.702, 13.053], [7.506, 3.908, 5.28], [1.414, 8.546, 10.666], [5.142, 9.981, 9.853], [3.308, 9.922, 7.498], [7.412, 4.714, 11.884], [5.055, 7.336, 6.336], [0.409, 9.651, 10.047], [9.069, 7.501, 9.419], [6.202, 5.848, 10.0], [9.002, 1.784, 12.628], [9.433, 8.987, 9.911], [3.461, 5.808, 12.507], [1.452, 8.335, 6.594], [1.031, 9.946, 8.594], [2.766, 7.83, 10.118], [3.062, 3.042, 10.756], [5.306, 8.948, 6.112], [3.063, 6.77, 11.297], [7.457, 7.43, 12.315], [5.923, 6.235, 5.47], [10.247, 4.506, 8.78], [1.723, 9.815, 7.173], [6.281, 4.722, 6.042], [6.855, 5.044, 7.531], [4.933, 3.802, 6.113], [8.547, 2.899, 7.449], [9.44, 5.187, 6.376], [0.447, 2.175, 8.043], [0.943, 2.064, 6.473], [4.836, 10.209, 7.07], [2.379, 3.059, 12.205], [10.054, 1.858, 11.429], [3.972, 7.847, 16.208], [0.465, 8.895, 18.171], [0.526, 6.179, 23.295], [0.521, 8.621, 23.357], [9.275, 2.233, 22.934], [2.272, 6.228, 21.337], [4.021, 6.178, 23.294], [2.273, 0.981, 21.353], [2.272, 7.474, 22.926], [4.191, 3.439, 17.326], [10.33, 1.704, 15.442], [9.272, 8.953, 21.544], [4.088, 2.29, 19.116], [5.775, 2.233, 22.934], [4.157, 10.293, 19.685], [5.837, 1.247, 19.21], [0.583, 7.561, 19.67], [2.181, 6.131, 19.12], [5.769, 6.232, 21.336], [7.972, 3.734, 15.091], [0.525, 4.815, 21.819], [2.273, 3.699, 21.537], [7.524, 8.621, 23.359], [0.523, 3.377, 23.353], [5.754, 10.373, 17.631], [9.272, 7.477, 22.927], [7.474, 10.25, 19.642], [6.152, 7.899, 18.27], [9.018, 7.991, 18.233], [7.577, 2.4, 19.636], [0.69, 2.234, 18.916], [9.457, 6.266, 19.215], [4.023, 10.067, 21.835], [0.51, 10.342, 19.699], [9.276, 6.229, 21.34], [0.656, 2.856, 16.753], [7.524, 10.069, 21.837], [5.774, 3.703, 21.54], [7.524, 0.935, 23.312], [2.273, 2.23, 22.935], [0.523, 10.067, 21.836], [9.277, 3.699, 21.535], [7.526, 4.815, 21.816], [0.526, 0.934, 23.311], [4.021, 8.619, 23.355], [9.405, 1.32, 19.241], [4.024, 0.933, 23.31], [0.887, 4.419, 15.576], [3.957, 5.044, 19.769], [8.758, 5.356, 17.508], [2.502, 2.126, 17.168], [5.774, 8.957, 21.547], [7.526, 3.378, 23.35], [5.774, 0.985, 21.353], [5.772, 7.475, 22.926], [0.326, 9.154, 16.003], [7.56, 9.339, 17.884], [6.172, 8.952, 15.294], [4.023, 4.815, 21.818], [2.272, 8.954, 21.544], [7.503, 5.307, 19.719], [9.274, 0.98, 21.354], [3.796, 7.481, 19.16], [7.521, 6.18, 23.29], [2.353, 9.902, 17.882], [2.358, 1.107, 19.071], [0.494, 4.995, 19.594], [5.736, 4.939, 17.753], [4.022, 3.376, 23.351], [7.492, 3.878, 18.197], [4.212, 9.046, 18.047], [5.508, 6.238, 19.259], [9.955, 9.248, 13.403], [8.122, 5.56, 15.626], [7.629, 3.175, 13.296], [10.27, 8.092, 14.721], [7.0, 10.002, 13.088], [5.132, 8.219, 13.02], [8.757, 7.418, 15.336], [2.872, 4.966, 17.463], [1.416, 7.158, 17.444], [9.155, 2.745, 17.653], [6.158, 2.459, 17.516], [9.498, 0.545, 14.111], [6.197, 6.254, 15.156], [2.038, 5.998, 16.025], [9.257, 0.005, 17.734], [7.77, 0.511, 15.238], [4.4, 3.224, 15.353], [8.394, 2.123, 16.006], [0.505, 4.969, 13.784], [5.047, 7.493, 14.815]]}, "run_times": ["melt and quench of 2 cells with the learned potential PET-MAD, 64 runs (164 atoms): 1,999 to 5,488 s each on 4 vCPUs (AMD EPYC, Intel Xeon).", "r²SCAN relaxation, 128 runs (164 atoms): 104 to 896 s each on 16 vCPUs (AMD EPYC, Intel Xeon).", "HSE06 single point, 4 runs (164 atoms): 408 to 715 s each on 16 vCPUs (AMD EPYC, Intel Xeon)."]}